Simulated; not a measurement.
{"formula": "CaTiF6", "space_group": "Fm-3m", "property": "dielectric response", "method": {"name": "r²SCAN perturbation theory, at 0 K", "program": "dft", "known_error": "In our tests against measurements, in r²SCAN, electronic permittivities under 5, in transition metals' compounds, were typically 10% off (4 crystals), and static ones under 20 were 4% off (85, mostly measured at room temperature)."}, "notes": ["The indices and the reflectance, at normal incidence, hold well below the gap and above the vibrations, and the polarisability is by Clausius and Mossotti's relation.", "Tensors have x along a and y in the plane of a and b, and a Born tensor is that of the atom at its site's listed position, with a row for each direction of the field.", "The listed frequencies are harmonic, at Γ and transverse, with each degenerate set given once, and a negative one is imaginary. Stability away from Γ wasn't calculated.", "The remaining notes are on the crystal's structure and ground state.", "A measured crystal that otherwise matches it is reported with a distortion to a lower symmetry, which the calculated one lacks.", "The gap of a halide in r²SCAN is typically 25 to 35% too narrow, by our tests."], "caution": "Some of these results are doubtful; see the notes after them.", "values": {"static_permittivity": 5.89, "electronic_permittivity": 2.05, "ionic_permittivity": 3.84, "refractive_index": 1.43, "principal_refractive_indices": [1.432, 1.432, 1.432], "birefringence": 0.0, "reflectance_below_the_gap": 0.032, "electronic_polarisability_Å3_per_formula_unit": 8.66, "static_permittivity_tensor": [[5.89, 0, 0], [0, 5.89, 0], [0, 0, 5.89]], "electronic_permittivity_tensor": [[2.05, 0, 0], [0, 2.05, 0], [0, 0, 2.05]], "born_charges_e": [{"site": "Ca", "mean": 2.74}, {"site": "Ti", "mean": 4.46}, {"site": "F", "mean": -1.2, "tensor": [[-2.42, 0, 0], [0, -0.59, 0], [0, 0, -0.59]]}], "infrared_active_frequencies_cm-1": [199, 333, 552], "permittivity_that_each_adds": [2.64, 0.08, 1.12], "other_optical_frequencies_cm-1": [-17, 140, 267, 490, 654], "highest_polar_longitudinal_frequency_cm-1": 703}, "structure": {"cell": {"a": 8.241}, "sites": [["Ca", "4a", 0, 0, 0], ["Ti", "4b", 0.5, 0.5, 0.5], ["F", "24e", 0.2731, 0, 0]], "relaxed_in": "r²SCAN", "starting_structure": "a calculated one from the Alexandria database"}, "ground_state": {"method": "r²SCAN", "program": "dft", "energy_above_hull_meV_per_atom": 0, "magnetic_order": "none"}, "notes_on_the_results": {"notes": ["Of the 3.84 that the ions add to the mean permittivity, 2.64 comes from the vibration at 199 cm⁻¹ (kinetic energy 49% F and 48% Ca) and 1.12 from that at 552 cm⁻¹ (58% F and 42% Ti).", "The lowest optical vibration's kinetic energy is 100% F, and the highest one's 100% F.", "The lowest frequency is too near zero to tell whether the crystal would distort, since for such a vibration a real one under 29 cm⁻¹ can't be told from an imaginary one.", "The structure's symmetry forbids piezoelectricity."]}, "run_times": {"this_property": ["r²SCAN DFPT Γ-point phonons, permittivity and Born charges with their ground state (8 atoms, 4×4×4 k-mesh, further k-points of its own for the field's response): 37 s on 4 vCPUs (Intel Xeon)."]}}